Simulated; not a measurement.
{"material": "amorphous Si₇₂Ca₁₇Al₁₁ oxynitride with 59% N", "nominal_atomic_percent": {"Al": 4.64, "Ca": 7.17, "N": 34.11, "O": 23.71, "Si": 30.37}, "how_its_cells_were_made": "The learned potential PET-MAD-S 1.6 cooled 6 melts of about 100 atoms (starting temperature 3700 to 4200 K) at 82 to 92 K/ps, with its pressure corrected to DFT's, to 45% of their starting temperature, and then to 300 K in a few ps. VASP, in r²SCAN+rVV10 without spin, then relaxed each glass's atoms and volume at 0 K. Springs kept the hot anions from pairing. So fast a quench leaves more disorder than a real glass has, and the composition may really crystallise or unmix.", "cells": 6, "density": {"method": "The volume that VASP's r²SCAN+rVV10 gave after the learned potential's quench.", "known_error": "It was 4% from the measured density (root mean square) in 45 oxide glasses and dense films.", "g_per_cm3": 2.94}, "thermal_conductivity": {"method": "Calculated by the harmonic theory of Allen and Feldman, in r²SCAN+rVV10 without spin, by our plane-wave PAW DFT code. That relaxed each cell's atoms again at its volume, to 0.003 eV/Å, and found its force constants by perturbation theory, at 500 eV and Γ. They were interpolated to 4×4×4 wavevectors, with the long-ranged forces of the Born charges. A mode's diffusivity sums its couplings to the others by the heat flux, and we gave that sum's delta function a Gaussian's standard deviation of 1.6 to 1.7 meV, which is four spacings of the lower half of the modes. The modes have Bose–Einstein statistics, and the structure is frozen at every temperature. Anharmonicity, the long free paths of sound waves, any electrons' heat and a film's interfaces are left out.", "known_error": "It usually reads low, and it failed its check on films. For about 55 bulk oxide glasses at room temperature, it gave a median 0.8 of the measured value, and 0.65 to 1.1 for eight in ten. About a quarter of those were measured as diffusivities, which we multiplied by our own heat capacities. For 19 oxide and nitride films the median was 0.8 too, but that range was 0.5 to 1.6, and it predicted the changes between one laboratory's films no better than assuming none. In–Zn and In–Ga–Zn oxides read 0.45 to 0.75, and no oxide of Hf or Zr could be checked. Other temperatures are nearly unchecked, and the cold values can be much lower still, as Si₃N₄'s was at 100 K.", "numerical_tests": "In tests on three to fourteen oxide cells each, other k-points, a higher cutoff or HSE06 moved the value at 300 K by under 2%. Twice the atoms moved Al₂O₃'s by 2%, and SiO₂'s by −1 ± 8%. VASP's force constants, with our own sum, agreed within 3% in two cells.", "cautions": ["Some of these results are doubtful; see the notes after them."], "at_300_k_w_per_m_k": 1.09, "its_standard_error_over_the_cells": 0.02, "by_cell_at_300_k_w_per_m_k": {"1": 1.08, "2": 1.13, "3": 1.1, "4": 1.16, "5": 1.01, "6": 1.04}, "thermal_diffusivity_at_300_k_mm2_per_s": 0.523, "by_temperature_w_per_m_k": {"100 K": 0.448, "150 K": 0.685, "200 K": 0.86, "250 K": 0.99, "300 K": 1.09, "400 K": 1.22, "500 K": 1.3, "600 K": 1.35}, "notes_on_the_results": {"cautions": ["In cell 4, halving or doubling the Gaussian changes the value at 100 K by 11%."]}}, "minimum_thermal_conductivity": {"method": "Cahill and Pohl's formula, for comparison, with the speeds of sound from Voigt's averages of VASP's r²SCAN+rVV10 elastic constants. For those a learned potential proposed how the ions follow a strain.", "known_error": "For about 75 oxides and nitrides, the value at 300 K was a median 1.0 times the measured one, and 0.7 to 1.6 for eight in ten. Such cells' Young's moduli average about a fifth under the measured ones, so the speeds are probably a tenth low.", "longitudinal_and_transverse_speeds_km_per_s": [8.18, 4.64], "at_300_k_w_per_m_k": 1.4, "at_high_temperature_w_per_m_k": 1.9}, "thermodynamics": {"method": "Our harmonic sums over the same r²SCAN+rVV10 modes of our DFT code, at constant volume.", "known_error": "They weren't checked against measurements. They leave out anharmonicity, expansion, the glass transition and the configurational entropy.", "heat_capacity_j_per_g_k": {"100 K": 0.214, "150 K": 0.366, "200 K": 0.5, "250 K": 0.613, "300 K": 0.707, "400 K": 0.846, "500 K": 0.936, "600 K": 0.996}, "vibrational_entropy_at_300_k_j_per_k_and_mole_of_atoms": 12.7, "zero_point_energy_mev_per_atom": 101.0}, "vibrations": {"method": "Our sums over the same harmonic r²SCAN+rVV10 modes and Allen–Feldman diffusivities of our DFT code, with the cells pooled. A participation ratio is 1 where all atoms share a mode's energy equally.", "known_error": "They weren't checked against measurements. In four cells of various glasses, VASP's wavenumbers agreed within about 5 cm⁻¹ (root mean square). So small a cell describes the lowest band poorly, and overstates a localised mode's participation ratio.", "columns": ["per cent of the modes", "their mean diffusivity in mm²/s", "per cent of the conductivity at 300 K", "their mean participation ratio at Γ", "per cent of the infrared intensity at Γ, by the Born charges of every cell"], "by_wavenumber_per_cm": {"0 to 100": [2.6, 1.23, 10.0, 0.17, 0.3], "100 to 200": [11.1, 0.697, 23.5, 0.31, 1.8], "200 to 300": [13.0, 0.622, 22.9, 0.44, 2.5], "300 to 400": [13.6, 0.539, 18.6, 0.48, 4.5], "400 to 500": [11.7, 0.438, 11.3, 0.45, 7.8], "500 to 600": [8.1, 0.348, 5.2, 0.39, 6.6], "600 to 700": [7.6, 0.268, 3.1, 0.32, 7.1], "700 to 800": [7.8, 0.201, 1.9, 0.28, 13.4], "800 to 900": [7.8, 0.202, 1.4, 0.21, 20.7], "900 to 1000": [7.2, 0.228, 1.2, 0.19, 17.5], "1000 to 1100": [5.9, 0.231, 0.7, 0.15, 11.8], "1100 to 1200": [2.8, 0.197, 0.2, 0.07, 4.7], "1200 to 1300": [0.5, 0.042, 0.0, 0.02, 1.0], "1300 to 1400": [0.1, 0.022, 0.0, 0.02, 0.3]}}, "dielectric_response": {"method": "Perturbation theory in r²SCAN+rVV10 by our DFT code, on a shifted 2×2×2 mesh, with the ions' part from the harmonic modes at Γ. One soft mode can dominate that part in a cell, so these are medians over every cell.", "known_error": "These weren't themselves checked against measurements. In 356 oxide cells both constants were a median 2% above those of a method in VASP, whose static constant erred by about 25% against measured oxides. That one was 1.6 to 1.8 times too high for five of nine films with much La or Zr, and only 0.4 to 0.6 of the four highest measured constants, those of Nb₂O₅, SrTa₂O₆, LaLuO₃ and a bismuth borate.", "electronic_dielectric_constant": 3.48, "static_dielectric_constant": 8.86, "mean_born_charges_e": {"Al": 2.67, "Ca": 2.43, "N": -2.31, "O": -1.96, "Si": 3.14}}, "run_times": ["r²SCAN+rVV10 relaxation, perturbation theory with a field and Allen–Feldman sums in our DFT code, 6 runs (97 to 102 atoms): 360 to 409 s each on 16 vCPUs (AMD EPYC)."]}